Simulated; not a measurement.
{"formula": "NbCo8", "space_group": "I4/mmm", "property": "Bader charges", "method": {"name": "r²SCAN, with Bader's analysis of the density", "program": "our DFT code", "known_error": "In our tests on over 100 crystals, our DFT code's and VASP's mean charges of an element differed by 0.01 e in the median, and by about 0.3 e at most, in perchlorates, where our DFT code's match a calculation with all the electrons."}, "notes": ["Sites are numbered by element in the order of the structure's list, and are given only where an element's atoms differ by 0.05 e or more.", "A Bader charge is not an oxidation state: in a salt it's usually smaller, and in an alloy it also counts how the atoms share the space.", "Our own script averages the atoms' charges, and gives any maximum of the density on a bond between two like atoms of a non-metal or metalloid to those atoms.", "Electrons between the atoms, as in an electride, count as an atom's unless the density has a maximum there.", "The remaining notes are on the crystal's structure and ground state.", "r²SCAN puts the magnetic metals Cr, Fe and Co too low in energy beside many of their compounds, so one that has been made can seem unstable, most of all where that element is among its competing phases.", "r²SCAN can give a metal moments that are too large, or that the real one lacks, and can choose the wrong order."], "values": {"mean_charges_e": {"Nb": 1.1, "Co": -0.14}, "charges_of_unlike_sites_e": {"Co1": -0.17, "Co2": -0.1}, "mean_basin_volumes_Å3": {"Nb": 12.6, "Co": 11.3}}, "structure": {"cell": {"a": 7.587, "c": 3.585}, "sites": [["Nb", "2a", 0, 0, 0], ["Co", "8h", 0.3255, 0.3255, 0], ["Co", "8i", 0.3418, 0, 0]], "relaxed_in": "r²SCAN", "starting_structure": "a calculated one from the Alexandria database"}, "ground_state": {"method": "r²SCAN", "program": "our DFT code", "energy_above_hull_meV_per_atom": 89, "magnetic_order": "ferrimagnetic"}, "run_times": {"this_property": ["Our DFT code, r²SCAN single point with Bader charges (9 atoms, 1,029 k-points, spin-polarised): 2.5 min on 4 vCPUs (Intel Xeon)."]}}